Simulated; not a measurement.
{"series": "on α-cristobalite SiO₂(101) with 4.9 single silanols per nm²: first a precursor of Sn binds at O–H and loses NMe₂ as HNMe₂; and in this step H₂O replaces the grafted group's NMe₂ with OH, releasing HNMe₂", "what_changes": "the rest of the precursor", "about": "These values are gathered from the members' own records, and the series may have further members that aren't given here. A pair of members is compared in the methods that have both. The methods disagree on it if two put it in opposite orders, each by more than any stated margin, and it's otherwise too close to tell if one is within that margin. Signs are counted likewise. A percentage is null where the mean size is within the margin. Agreement between methods doesn't show that they're right.", "quantities": [{"quantity": "the barrier from the lowest earlier minimum on the surface to the saddle, in eV", "methods_and_checks": ["Plane-wave PAW DFT on slabs in VASP 6.6.1, with no zero-point terms. A learned potential proposed the structures, r²SCAN+rVV10 converged them, and any other method is a single point on those. This sort of step missed our check against measurements. Against 4 measured apparent activation energies, of silanes with silica's OH and of water with Al–CH₃, with zero-point terms added, r²SCAN+rVV10 was off by 0.27 eV on average (31% of their mean size), and too low in 2. On the same structures the error was 0.26 eV (30%) in HSE06-D3(BJ), 0.28 eV (33%) in rev-vdW-DF2, 0.48 eV (56%) in RPBE. Of 5 differences over 0.3 eV between those cases, r²SCAN+rVV10 had the right sign in 3, and was off by 0.45 eV (55%) on average. One reference was measured in supercritical CO₂, and one is our slope through two measured rates. No barrier of a metal precursor, or on a nitride, was checked. As a rough test of energies, one molecule's ligand exchanges in r²SCAN+rVV10 released this share of a whole cycle's measured heat, which includes the film's condensation: 72% for Al₂O₃. These checks, and any counts of repeated searches, are from calculations in our DFT code, another code. On our DFT code's structures for 81 cases, VASP's barriers and energies differed from that code's by a mean 0.016 eV in r²SCAN+rVV10 (1.4% of their mean size), by 0.009 eV or less in HSE06-D3(BJ) and RPBE (under 1%), and by 0.031 eV in rev-vdW-DF2 (3%). In the 38 quickest of 64 cases that were repeated whole, r²SCAN+rVV10's values differed by a median 0.013 eV (1%). But three of those searches ended with another path or site, and had values up to fourfold, or 1.5 eV, apart. RPBE has no dispersion term, so can put a state that dispersion binds, as it does a large adsorbed molecule, far too high. The methods' agreement is therefore also counted without it. A value “on a cluster” is a hybrid's on the slab, corrected to the named method on a cluster that is cut from it, and so isn't independent of that hybrid's."], "members": [{"member": "Sn(iPr)(NMe₂)₃", "r²SCAN+rVV10": 0.08, "CCSD(T) on a cluster": 0.28, "HSE06-D3(BJ)": 0.23, "rev-vdW-DF2": 0.14, "RPBE": 0.28, "ωB97M-V on a cluster": 0.23}, {"member": "Sn(tBu)(NMe₂)₃", "r²SCAN+rVV10": 0.22, "CCSD(T) on a cluster": 0.4, "HSE06-D3(BJ)": 0.37, "rev-vdW-DF2": 0.28, "RPBE": 0.38, "ωB97M-V on a cluster": 0.33}, {"member": "SnMe(NMe₂)₃", "r²SCAN+rVV10": 0.02, "CCSD(T) on a cluster": 0.1, "HSE06-D3(BJ)": 0.05, "rev-vdW-DF2": 0.02, "RPBE": 0.07, "ωB97M-V on a cluster": 0.1}], "agreement": {"margin": 0.03, "all methods but CCSD(T) on a cluster and RPBE and ωB97M-V on a cluster": {"on_each_member's_sign": {"agree": 2, "disagree": 0, "too_close_to_tell": 1}, "on_each_pair's_order": {"agree": 3, "disagree": 0}}, "all methods": {"on_each_member's_sign": {"agree": 2, "disagree": 0, "too_close_to_tell": 1}, "on_each_pair's_order": {"agree": 3, "disagree": 0}}, "HSE06-D3(BJ) against r²SCAN+rVV10": {"on_each_member's_sign": {"agree": 2, "disagree": 0, "too_close_to_tell": 1}, "on_each_pair's_order": {"agree": 3, "disagree": 0}, "mean_difference": 0.11, "mean_absolute_difference_as_percent_of_the_mean_size": 103.1, "mean_absolute_difference_in_changes_between_members_as_percent_of_their_mean_size": 60.0}, "rev-vdW-DF2 against r²SCAN+rVV10": {"on_each_member's_sign": {"agree": 2, "disagree": 0, "too_close_to_tell": 1}, "on_each_pair's_order": {"agree": 3, "disagree": 0}, "mean_difference": 0.04, "mean_absolute_difference_as_percent_of_the_mean_size": 37.5, "mean_absolute_difference_in_changes_between_members_as_percent_of_their_mean_size": 30.0}, "CCSD(T) on a cluster against r²SCAN+rVV10": {"on_each_member's_sign": {"agree": 2, "disagree": 0, "too_close_to_tell": 1}, "on_each_pair's_order": {"agree": 3, "disagree": 0}, "mean_difference": 0.153, "mean_absolute_difference_as_percent_of_the_mean_size": 143.8, "mean_absolute_difference_in_changes_between_members_as_percent_of_their_mean_size": 60.0}, "RPBE against r²SCAN+rVV10": {"on_each_member's_sign": {"agree": 2, "disagree": 0, "too_close_to_tell": 1}, "on_each_pair's_order": {"agree": 3, "disagree": 0}, "mean_difference": 0.137, "mean_absolute_difference_as_percent_of_the_mean_size": 128.1, "mean_absolute_difference_in_changes_between_members_as_percent_of_their_mean_size": 75.0}, "ωB97M-V on a cluster against r²SCAN+rVV10": {"on_each_member's_sign": {"agree": 2, "disagree": 0, "too_close_to_tell": 1}, "on_each_pair's_order": {"agree": 3, "disagree": 0}, "mean_difference": 0.113, "mean_absolute_difference_as_percent_of_the_mean_size": 106.2, "mean_absolute_difference_in_changes_between_members_as_percent_of_their_mean_size": 35.0}}}, {"quantity": "the largest rise on the whole way from the reactants to the products, any desorption included, in eV", "methods_and_checks": ["Plane-wave PAW DFT on slabs in VASP 6.6.1, with no zero-point terms. A learned potential proposed the structures, r²SCAN+rVV10 converged them, and any other method is a single point on those. This sort of step missed our check against measurements. Against 4 measured apparent activation energies, of silanes with silica's OH and of water with Al–CH₃, with zero-point terms added, r²SCAN+rVV10 was off by 0.27 eV on average (31% of their mean size), and too low in 2. On the same structures the error was 0.26 eV (30%) in HSE06-D3(BJ), 0.28 eV (33%) in rev-vdW-DF2, 0.48 eV (56%) in RPBE. Of 5 differences over 0.3 eV between those cases, r²SCAN+rVV10 had the right sign in 3, and was off by 0.45 eV (55%) on average. One reference was measured in supercritical CO₂, and one is our slope through two measured rates. No barrier of a metal precursor, or on a nitride, was checked. As a rough test of energies, one molecule's ligand exchanges in r²SCAN+rVV10 released this share of a whole cycle's measured heat, which includes the film's condensation: 72% for Al₂O₃. These checks, and any counts of repeated searches, are from calculations in our DFT code, another code. On our DFT code's structures for 81 cases, VASP's barriers and energies differed from that code's by a mean 0.016 eV in r²SCAN+rVV10 (1.4% of their mean size), by 0.009 eV or less in HSE06-D3(BJ) and RPBE (under 1%), and by 0.031 eV in rev-vdW-DF2 (3%). In the 38 quickest of 64 cases that were repeated whole, r²SCAN+rVV10's values differed by a median 0.013 eV (1%). But three of those searches ended with another path or site, and had values up to fourfold, or 1.5 eV, apart. RPBE has no dispersion term, so can put a state that dispersion binds, as it does a large adsorbed molecule, far too high. The methods' agreement is therefore also counted without it. A value “on a cluster” is a hybrid's on the slab, corrected to the named method on a cluster that is cut from it, and so isn't independent of that hybrid's."], "members": [{"member": "Sn(iPr)(NMe₂)₃", "r²SCAN+rVV10": 0.74, "CCSD(T) on a cluster": 0.6, "HSE06-D3(BJ)": 0.59, "rev-vdW-DF2": 0.65, "RPBE": 0.28, "ωB97M-V on a cluster": 0.58}, {"member": "Sn(tBu)(NMe₂)₃", "r²SCAN+rVV10": 0.73, "CCSD(T) on a cluster": 0.67, "HSE06-D3(BJ)": 0.67, "rev-vdW-DF2": 0.66, "RPBE": 0.38, "ωB97M-V on a cluster": 0.6}, {"member": "SnMe(NMe₂)₃", "r²SCAN+rVV10": 0.82, "CCSD(T) on a cluster": 0.65, "HSE06-D3(BJ)": 0.64, "rev-vdW-DF2": 0.73, "RPBE": 0.07, "ωB97M-V on a cluster": 0.64}], "agreement": {"margin": 0.03, "all methods but CCSD(T) on a cluster and RPBE and ωB97M-V on a cluster": {"on_each_member's_sign": {"agree": 3, "disagree": 0}, "on_each_pair's_order": {"agree": 1, "disagree": 0, "too_close_to_tell": 2}}, "all methods": {"on_each_member's_sign": {"agree": 3, "disagree": 0}, "on_each_pair's_order": {"agree": 0, "disagree": 2, "too_close_to_tell": 1}}, "HSE06-D3(BJ) against r²SCAN+rVV10": {"on_each_member's_sign": {"agree": 3, "disagree": 0}, "on_each_pair's_order": {"agree": 1, "disagree": 0, "too_close_to_tell": 2}, "mean_difference": -0.13, "mean_absolute_difference_as_percent_of_the_mean_size": 17.0, "mean_absolute_difference_in_changes_between_members_as_percent_of_their_mean_size": 133.3}, "rev-vdW-DF2 against r²SCAN+rVV10": {"on_each_member's_sign": {"agree": 3, "disagree": 0}, "on_each_pair's_order": {"agree": 2, "disagree": 0, "too_close_to_tell": 1}, "mean_difference": -0.0833, "mean_absolute_difference_as_percent_of_the_mean_size": 10.9, "mean_absolute_difference_in_changes_between_members_as_percent_of_their_mean_size": 22.2}, "CCSD(T) on a cluster against r²SCAN+rVV10": {"on_each_member's_sign": {"agree": 3, "disagree": 0}, "on_each_pair's_order": {"agree": 1, "disagree": 0, "too_close_to_tell": 2}, "mean_difference": -0.123, "mean_absolute_difference_as_percent_of_the_mean_size": 16.2, "mean_absolute_difference_in_changes_between_members_as_percent_of_their_mean_size": 122.2}, "RPBE against r²SCAN+rVV10": {"on_each_member's_sign": {"agree": 3, "disagree": 0}, "on_each_pair's_order": {"agree": 0, "disagree": 2, "too_close_to_tell": 1}, "mean_difference": -0.52, "mean_absolute_difference_as_percent_of_the_mean_size": 68.1, "mean_absolute_difference_in_changes_between_members_as_percent_of_their_mean_size": 444.4}, "ωB97M-V on a cluster against r²SCAN+rVV10": {"on_each_member's_sign": {"agree": 3, "disagree": 0}, "on_each_pair's_order": {"agree": 2, "disagree": 0, "too_close_to_tell": 1}, "mean_difference": -0.157, "mean_absolute_difference_as_percent_of_the_mean_size": 20.5, "mean_absolute_difference_in_changes_between_members_as_percent_of_their_mean_size": 55.6}}}, {"quantity": "the saddle's energy from the gas, in eV", "methods_and_checks": ["Plane-wave PAW DFT on slabs in VASP 6.6.1, with no zero-point terms. A learned potential proposed the structures, r²SCAN+rVV10 converged them, and any other method is a single point on those. This sort of step missed our check against measurements. Against 4 measured apparent activation energies, of silanes with silica's OH and of water with Al–CH₃, with zero-point terms added, r²SCAN+rVV10 was off by 0.27 eV on average (31% of their mean size), and too low in 2. On the same structures the error was 0.26 eV (30%) in HSE06-D3(BJ), 0.28 eV (33%) in rev-vdW-DF2, 0.48 eV (56%) in RPBE. Of 5 differences over 0.3 eV between those cases, r²SCAN+rVV10 had the right sign in 3, and was off by 0.45 eV (55%) on average. One reference was measured in supercritical CO₂, and one is our slope through two measured rates. No barrier of a metal precursor, or on a nitride, was checked. As a rough test of energies, one molecule's ligand exchanges in r²SCAN+rVV10 released this share of a whole cycle's measured heat, which includes the film's condensation: 72% for Al₂O₃. These checks, and any counts of repeated searches, are from calculations in our DFT code, another code. On our DFT code's structures for 81 cases, VASP's barriers and energies differed from that code's by a mean 0.016 eV in r²SCAN+rVV10 (1.4% of their mean size), by 0.009 eV or less in HSE06-D3(BJ) and RPBE (under 1%), and by 0.031 eV in rev-vdW-DF2 (3%). In the 38 quickest of 64 cases that were repeated whole, r²SCAN+rVV10's values differed by a median 0.013 eV (1%). But three of those searches ended with another path or site, and had values up to fourfold, or 1.5 eV, apart. RPBE has no dispersion term, so can put a state that dispersion binds, as it does a large adsorbed molecule, far too high. The methods' agreement is therefore also counted without it. A value “on a cluster” is a hybrid's on the slab, corrected to the named method on a cluster that is cut from it, and so isn't independent of that hybrid's."], "members": [{"member": "Sn(iPr)(NMe₂)₃", "r²SCAN+rVV10": -0.63, "CCSD(T) on a cluster": -0.38, "HSE06-D3(BJ)": -0.45, "rev-vdW-DF2": -0.51, "RPBE": -0.05, "ωB97M-V on a cluster": -0.43}, {"member": "Sn(tBu)(NMe₂)₃", "r²SCAN+rVV10": -0.52, "CCSD(T) on a cluster": -0.27, "HSE06-D3(BJ)": -0.33, "rev-vdW-DF2": -0.39, "RPBE": 0.1, "ωB97M-V on a cluster": -0.34}, {"member": "SnMe(NMe₂)₃", "r²SCAN+rVV10": -0.68, "CCSD(T) on a cluster": -0.41, "HSE06-D3(BJ)": -0.48, "rev-vdW-DF2": -0.53, "RPBE": 0.07, "ωB97M-V on a cluster": -0.47}], "agreement": {"margin": 0.03, "all methods but CCSD(T) on a cluster and RPBE and ωB97M-V on a cluster": {"on_each_member's_sign": {"agree": 3, "disagree": 0}, "on_each_pair's_order": {"agree": 2, "disagree": 0, "too_close_to_tell": 1}}, "all methods": {"on_each_member's_sign": {"agree": 1, "disagree": 2}, "on_each_pair's_order": {"agree": 1, "disagree": 1, "too_close_to_tell": 1}}, "HSE06-D3(BJ) against r²SCAN+rVV10": {"on_each_member's_sign": {"agree": 3, "disagree": 0}, "on_each_pair's_order": {"agree": 2, "disagree": 0, "too_close_to_tell": 1}, "mean_difference": 0.19, "mean_absolute_difference_as_percent_of_the_mean_size": 31.1, "mean_absolute_difference_in_changes_between_members_as_percent_of_their_mean_size": 12.5}, "rev-vdW-DF2 against r²SCAN+rVV10": {"on_each_member's_sign": {"agree": 3, "disagree": 0}, "on_each_pair's_order": {"agree": 2, "disagree": 0, "too_close_to_tell": 1}, "mean_difference": 0.133, "mean_absolute_difference_as_percent_of_the_mean_size": 21.9, "mean_absolute_difference_in_changes_between_members_as_percent_of_their_mean_size": 18.8}, "CCSD(T) on a cluster against r²SCAN+rVV10": {"on_each_member's_sign": {"agree": 3, "disagree": 0}, "on_each_pair's_order": {"agree": 2, "disagree": 0, "too_close_to_tell": 1}, "mean_difference": 0.257, "mean_absolute_difference_as_percent_of_the_mean_size": 42.1, "mean_absolute_difference_in_changes_between_members_as_percent_of_their_mean_size": 12.5}, "RPBE against r²SCAN+rVV10": {"on_each_member's_sign": {"agree": 1, "disagree": 2}, "on_each_pair's_order": {"agree": 1, "disagree": 1, "too_close_to_tell": 1}, "mean_difference": 0.65, "mean_absolute_difference_as_percent_of_the_mean_size": 106.6, "mean_absolute_difference_in_changes_between_members_as_percent_of_their_mean_size": 106.2}, "ωB97M-V on a cluster against r²SCAN+rVV10": {"on_each_member's_sign": {"agree": 3, "disagree": 0}, "on_each_pair's_order": {"agree": 3, "disagree": 0}, "mean_difference": 0.197, "mean_absolute_difference_as_percent_of_the_mean_size": 32.2, "mean_absolute_difference_in_changes_between_members_as_percent_of_their_mean_size": 18.8}}}, {"quantity": "the adsorption energy, in eV", "methods_and_checks": ["Plane-wave PAW DFT on slabs in VASP 6.6.1, with no zero-point terms. A learned potential proposed the structures, r²SCAN+rVV10 converged them, and any other method is a single point on those. This sort of step missed our check against measurements. Against 4 measured apparent activation energies, of silanes with silica's OH and of water with Al–CH₃, with zero-point terms added, r²SCAN+rVV10 was off by 0.27 eV on average (31% of their mean size), and too low in 2. On the same structures the error was 0.26 eV (30%) in HSE06-D3(BJ), 0.28 eV (33%) in rev-vdW-DF2, 0.48 eV (56%) in RPBE. Of 5 differences over 0.3 eV between those cases, r²SCAN+rVV10 had the right sign in 3, and was off by 0.45 eV (55%) on average. One reference was measured in supercritical CO₂, and one is our slope through two measured rates. No barrier of a metal precursor, or on a nitride, was checked. As a rough test of energies, one molecule's ligand exchanges in r²SCAN+rVV10 released this share of a whole cycle's measured heat, which includes the film's condensation: 72% for Al₂O₃. These checks, and any counts of repeated searches, are from calculations in our DFT code, another code. On our DFT code's structures for 81 cases, VASP's barriers and energies differed from that code's by a mean 0.016 eV in r²SCAN+rVV10 (1.4% of their mean size), by 0.009 eV or less in HSE06-D3(BJ) and RPBE (under 1%), and by 0.031 eV in rev-vdW-DF2 (3%). In the 38 quickest of 64 cases that were repeated whole, r²SCAN+rVV10's values differed by a median 0.013 eV (1%). But three of those searches ended with another path or site, and had values up to fourfold, or 1.5 eV, apart. RPBE has no dispersion term, so can put a state that dispersion binds, as it does a large adsorbed molecule, far too high. The methods' agreement is therefore also counted without it. A value “on a cluster” is a hybrid's on the slab, corrected to the named method on a cluster that is cut from it, and so isn't independent of that hybrid's."], "members": [{"member": "Sn(iPr)(NMe₂)₃", "r²SCAN+rVV10": -0.71, "CCSD(T) on a cluster": -0.65, "HSE06-D3(BJ)": -0.68, "rev-vdW-DF2": -0.65, "RPBE": -0.33, "ωB97M-V on a cluster": -0.66}, {"member": "Sn(tBu)(NMe₂)₃", "r²SCAN+rVV10": -0.74, "CCSD(T) on a cluster": -0.67, "HSE06-D3(BJ)": -0.7, "rev-vdW-DF2": -0.67, "RPBE": -0.28, "ωB97M-V on a cluster": -0.67}, {"member": "SnMe(NMe₂)₃", "r²SCAN+rVV10": -0.7, "CCSD(T) on a cluster": -0.51, "HSE06-D3(BJ)": -0.53, "rev-vdW-DF2": -0.55, "RPBE": 0.0, "ωB97M-V on a cluster": -0.56}], "agreement": {"margin": 0.03, "all methods but CCSD(T) on a cluster and RPBE and ωB97M-V on a cluster": {"on_each_member's_sign": {"agree": 3, "disagree": 0}, "on_each_pair's_order": {"agree": 1, "disagree": 0, "too_close_to_tell": 2}}, "all methods": {"on_each_member's_sign": {"agree": 2, "disagree": 0, "too_close_to_tell": 1}, "on_each_pair's_order": {"agree": 1, "disagree": 0, "too_close_to_tell": 2}}, "HSE06-D3(BJ) against r²SCAN+rVV10": {"on_each_member's_sign": {"agree": 3, "disagree": 0}, "on_each_pair's_order": {"agree": 1, "disagree": 0, "too_close_to_tell": 2}, "mean_difference": 0.08, "mean_absolute_difference_as_percent_of_the_mean_size": 11.2, "mean_absolute_difference_in_changes_between_members_as_percent_of_their_mean_size": null}, "rev-vdW-DF2 against r²SCAN+rVV10": {"on_each_member's_sign": {"agree": 3, "disagree": 0}, "on_each_pair's_order": {"agree": 1, "disagree": 0, "too_close_to_tell": 2}, "mean_difference": 0.0933, "mean_absolute_difference_as_percent_of_the_mean_size": 13.0, "mean_absolute_difference_in_changes_between_members_as_percent_of_their_mean_size": null}, "CCSD(T) on a cluster against r²SCAN+rVV10": {"on_each_member's_sign": {"agree": 3, "disagree": 0}, "on_each_pair's_order": {"agree": 1, "disagree": 0, "too_close_to_tell": 2}, "mean_difference": 0.107, "mean_absolute_difference_as_percent_of_the_mean_size": 14.9, "mean_absolute_difference_in_changes_between_members_as_percent_of_their_mean_size": null}, "RPBE against r²SCAN+rVV10": {"on_each_member's_sign": {"agree": 2, "disagree": 0, "too_close_to_tell": 1}, "on_each_pair's_order": {"agree": 1, "disagree": 0, "too_close_to_tell": 2}, "mean_difference": 0.513, "mean_absolute_difference_as_percent_of_the_mean_size": 71.6, "mean_absolute_difference_in_changes_between_members_as_percent_of_their_mean_size": null}, "ωB97M-V on a cluster against r²SCAN+rVV10": {"on_each_member's_sign": {"agree": 3, "disagree": 0}, "on_each_pair's_order": {"agree": 1, "disagree": 0, "too_close_to_tell": 2}, "mean_difference": 0.0867, "mean_absolute_difference_as_percent_of_the_mean_size": 12.1, "mean_absolute_difference_in_changes_between_members_as_percent_of_their_mean_size": null}}}, {"quantity": "the reaction energy, in eV", "methods_and_checks": ["Plane-wave PAW DFT on slabs in VASP 6.6.1, with no zero-point terms. A learned potential proposed the structures, r²SCAN+rVV10 converged them, and any other method is a single point on those. This sort of step missed our check against measurements. Against 4 measured apparent activation energies, of silanes with silica's OH and of water with Al–CH₃, with zero-point terms added, r²SCAN+rVV10 was off by 0.27 eV on average (31% of their mean size), and too low in 2. On the same structures the error was 0.26 eV (30%) in HSE06-D3(BJ), 0.28 eV (33%) in rev-vdW-DF2, 0.48 eV (56%) in RPBE. Of 5 differences over 0.3 eV between those cases, r²SCAN+rVV10 had the right sign in 3, and was off by 0.45 eV (55%) on average. One reference was measured in supercritical CO₂, and one is our slope through two measured rates. No barrier of a metal precursor, or on a nitride, was checked. As a rough test of energies, one molecule's ligand exchanges in r²SCAN+rVV10 released this share of a whole cycle's measured heat, which includes the film's condensation: 72% for Al₂O₃. These checks, and any counts of repeated searches, are from calculations in our DFT code, another code. On our DFT code's structures for 81 cases, VASP's barriers and energies differed from that code's by a mean 0.016 eV in r²SCAN+rVV10 (1.4% of their mean size), by 0.009 eV or less in HSE06-D3(BJ) and RPBE (under 1%), and by 0.031 eV in rev-vdW-DF2 (3%). In the 38 quickest of 64 cases that were repeated whole, r²SCAN+rVV10's values differed by a median 0.013 eV (1%). But three of those searches ended with another path or site, and had values up to fourfold, or 1.5 eV, apart. RPBE has no dispersion term, so can put a state that dispersion binds, as it does a large adsorbed molecule, far too high. The methods' agreement is therefore also counted without it. A value “on a cluster” is a hybrid's on the slab, corrected to the named method on a cluster that is cut from it, and so isn't independent of that hybrid's."], "members": [{"member": "Sn(iPr)(NMe₂)₃", "r²SCAN+rVV10": -0.36, "HSE06-D3(BJ)": -0.29, "rev-vdW-DF2": -0.28, "RPBE": -0.79}, {"member": "Sn(tBu)(NMe₂)₃", "r²SCAN+rVV10": -0.35, "HSE06-D3(BJ)": -0.28, "rev-vdW-DF2": -0.27, "RPBE": -0.78}, {"member": "SnMe(NMe₂)₃", "r²SCAN+rVV10": -0.38, "HSE06-D3(BJ)": -0.31, "rev-vdW-DF2": -0.3, "RPBE": -0.63}], "agreement": {"margin": 0.03, "all methods but RPBE": {"on_each_member's_sign": {"agree": 3, "disagree": 0}, "on_each_pair's_order": {"agree": 0, "disagree": 0, "too_close_to_tell": 3}}, "all methods": {"on_each_member's_sign": {"agree": 3, "disagree": 0}, "on_each_pair's_order": {"agree": 0, "disagree": 0, "too_close_to_tell": 3}}, "HSE06-D3(BJ) against r²SCAN+rVV10": {"on_each_member's_sign": {"agree": 3, "disagree": 0}, "on_each_pair's_order": {"agree": 0, "disagree": 0, "too_close_to_tell": 3}, "mean_difference": 0.07, "mean_absolute_difference_as_percent_of_the_mean_size": 19.3, "mean_absolute_difference_in_changes_between_members_as_percent_of_their_mean_size": null}, "rev-vdW-DF2 against r²SCAN+rVV10": {"on_each_member's_sign": {"agree": 3, "disagree": 0}, "on_each_pair's_order": {"agree": 0, "disagree": 0, "too_close_to_tell": 3}, "mean_difference": 0.08, "mean_absolute_difference_as_percent_of_the_mean_size": 22.0, "mean_absolute_difference_in_changes_between_members_as_percent_of_their_mean_size": null}, "RPBE against r²SCAN+rVV10": {"on_each_member's_sign": {"agree": 3, "disagree": 0}, "on_each_pair's_order": {"agree": 0, "disagree": 0, "too_close_to_tell": 3}, "mean_difference": -0.37, "mean_absolute_difference_as_percent_of_the_mean_size": 101.8, "mean_absolute_difference_in_changes_between_members_as_percent_of_their_mean_size": null}}}]}